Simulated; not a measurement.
{"formula": "Pr2Mn3Cu9As7", "space_group": "P-6", "property": "electric field gradients and quadrupole couplings", "method": {"name": "r²SCAN", "program": "our DFT code", "known_error": "In our tests on 74 crystals, none a known magnet or with a U, 83 quadrupole couplings lay typically 10% from the measured ones, but small ones can be far off, and in four salts with nearly degenerate d orbitals Fe's Mössbauer splittings were mostly 1.6 to 3 times too large."}, "notes": ["The gradients are for atoms at rest. Vzz is the tensor's principal value of largest size. A coupling is the size of eQVzz/h, for the isotope's tabulated quadrupole moment Q (Stone, IAEA, INDC(NDS)-0833, 2021). A site's number counts its element's sites in the structure's order.", "In our tests on five metals of lanthanides with 4f in the core, each relaxed in both codes, our DFT code's and VASP's gradients at atoms other than the lanthanide and Pt differed by up to a quarter, and small ones and their asymmetries by more.", "Any hyperfine field from the 4f moments of Pr is left out.", "The remaining notes are on the crystal's structure and ground state.", "Pr is calculated as trivalent, with its 4f electrons held in the core, so their moment and levels are left out. Its PAW file is pslibrary's, regenerated with an added f projector that was set by agreement with VASP.", "A non-collinear magnetic order, of which none was calculated, may be lower.", "r²SCAN can give a metal moments that are too large, or that the real one lacks, and can choose the wrong order."], "caution": "Some of these results are doubtful; see the notes after them.", "values": {"sites": {"Pr1": {"Vzz_1e21_V_per_m2": null}, "Pr2": {"Vzz_1e21_V_per_m2": null}, "Mn": {"Vzz_1e21_V_per_m2": -1.24, "asymmetry": 0.01, "isotope": "55Mn", "quadrupole_coupling_size_MHz": 9.86, "highest_NQR_line_MHz": 2.96}, "Cu1": {"Vzz_1e21_V_per_m2": 0.36, "asymmetry": 0.99, "isotope": "63Cu", "quadrupole_coupling_size_MHz": 1.9, "highest_NQR_line_MHz": 1.09}, "Cu2": {"Vzz_1e21_V_per_m2": -1.43, "asymmetry": 0.29, "Vzz_axis": "at right angles to c (towards a neighbouring Cu)", "isotope": "63Cu", "quadrupole_coupling_size_MHz": 7.61, "highest_NQR_line_MHz": 3.86}, "Cu3": {"Vzz_1e21_V_per_m2": 1.33, "asymmetry": 0.79, "Vzz_axis": "along c", "isotope": "63Cu", "quadrupole_coupling_size_MHz": 7.08, "highest_NQR_line_MHz": 3.89}, "As1": {"Vzz_1e21_V_per_m2": -0.47, "asymmetry": 0.64, "isotope": "75As", "quadrupole_coupling_size_MHz": 3.56, "highest_NQR_line_MHz": 1.9}, "As2": {"Vzz_1e21_V_per_m2": -7.81, "asymmetry": 0.65, "isotope": "75As", "quadrupole_coupling_size_MHz": 58.7, "highest_NQR_line_MHz": 31.3}, "As3": {"Vzz_1e21_V_per_m2": 5.21, "asymmetry": 0.59, "isotope": "75As", "quadrupole_coupling_size_MHz": 39.2, "highest_NQR_line_MHz": 20.7}}}, "structure": {"cell": {"a": 9.897, "c": 3.992}, "sites": [["Pr", "1a", 0, 0, 0], ["Pr", "1d", "1/3", "2/3", 0.5], ["Mn", "3j", 0.4469, 0.2123, 0], ["Cu", "3j", 0.0875, 0.7073, 0], ["Cu", "3k", 0.0377, 0.283, 0.5], ["Cu", "3k", 0.5056, 0.4556, 0.5], ["As", "1f", "2/3", "1/3", 0.5], ["As", "3j", 0.0801, 0.4495, 0], ["As", "3k", 0.2493, 0.2141, 0.5]], "relaxed_in": "r²SCAN", "starting_structure": "a measured one from the Crystallography Open Database"}, "ground_state": {"method": "r²SCAN", "program": "our DFT code", "energy_above_hull_meV_per_atom": 31, "magnetic_order_without_4f_moments": "ferrimagnetic", "kind_of_order_is_decided_in_this_method": false}, "notes_on_the_results": {"notes": ["In 10²¹ V/m², Vzz comes out as −5.72 (asymmetry 0.06) at Pr1 and −3.22 (asymmetry 0.06) at Pr2. That isn't given as a value, since the 4f electrons are frozen as a round shell, which leaves out their own gradient.", "By Löwdin's projections, Cu1's d orbitals hold 9.77 electrons, and dxy + dx²−y² − (dxz + dyz)/2 − dz² is −0.01, with z along the axis of Vzz; Cu2's d orbitals hold 9.77 electrons, and dxy + dx²−y² − (dxz + dyz)/2 − dz² is 0.00, with z along the axis of Vzz; Cu3's d orbitals hold 9.77 electrons, and dxy + dx²−y² − (dxz + dyz)/2 − dz² is −0.01, with z along the axis of Vzz. These counts move charge from anions to cations, so they compare only between sites with like neighbours, and to about 0.03 electron. A positive imbalance makes Vzz more positive, but uneven p orbitals, which aren't counted, often outweigh it.", "At Mn, As1, As2 and As3, a coarser mesh of k-points may change the gradient by up to a quarter, or by 0.04 × 10²¹ V/m² where it is small.", "The gradients are those of the magnetic state, whose order, uneven filling of the orbitals or slight distortion can give a site a gradient or an asymmetry that the structure's symmetry forbids. Where it makes a site's atoms differ, the largest is given. Vzz runs from ±0.30 to 0.36 at Cu1, from −1.43 to −1.38 at Cu2, from +1.26 to +1.33 at Cu3, from −1.24 to −1.10 at Mn, from −7.81 to −7.24 at As2 and from +4.76 to +5.21 at As3. An NQR line leaves out the hyperfine field of that order, which would split it.", "Where the asymmetry is near 1, Vzz's sign and axis say little.", "The remaining notes are on the crystal's structure and ground state.", "The magnetic order is undecided, since the lowest states are too close to rank with confidence.", "In its magnetic order, a distortion shifts atoms by up to 0.03 Å, which is averaged out in the structure that is given."]}, "run_times": {"this_property": ["Our DFT code, r²SCAN single point with electric field gradients, 2 runs (21 atoms, spin-polarised): 2.7 min (270 k-points) and 5.5 min (576 k-points) on 16 vCPUs (AMD EPYC).", "Our DFT code, r²SCAN single point (21 atoms, 468 k-points, spin-polarised): 7.5 min on 16 vCPUs (AMD EPYC).", "Together these used 4.2 vCPU-hours."]}}